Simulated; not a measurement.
{"formula": "Cs2ZrBr4Cl2", "space_group": "C2/m", "property": "Bader charges", "method": {"name": "r²SCAN+rVV10, with Bader's analysis of the density", "program": "our DFT code", "known_error": "In our tests on over 100 crystals, our DFT code's and VASP's mean charges of an element differed by 0.01 e in the median, and by about 0.3 e at most, in perchlorates, where our DFT code's match a calculation with all the electrons."}, "notes": ["A Bader charge is not an oxidation state: in a salt it's usually smaller, and in an alloy it also counts how the atoms share the space.", "Our own script averages the atoms' charges, and gives any maximum of the density on a bond between two like atoms of a non-metal or metalloid to those atoms.", "The remaining notes are on the crystal's structure and ground state.", "The gap of a halide in r²SCAN+rVV10 is typically 25 to 35% too narrow, by our tests."], "structure": {"cell": {"a": 12.853, "b": 7.536, "c": 6.154, "beta": 88.54}, "sites": [["Cs", "4i", 0.3313, 0, 0.2614], ["Zr", "2a", 0, 0, 0], ["Br", "8j", 0.0849, 0.2489, 0.2385], ["Cl", "4i", 0.1579, 0, 0.7638]], "relaxed_in": "r²SCAN+rVV10", "starting_structure": "a calculated one from the Alexandria database"}, "values": {"mean_charges_e": {"Cs": 0.87, "Zr": 2.34, "Br": -0.67, "Cl": -0.71}, "mean_basin_volumes_Å3": {"Cs": 37.1, "Zr": 12.3, "Br": 36.8, "Cl": 32.1}}, "ground_state": {"method": "r²SCAN+rVV10", "program": "our DFT code", "energy_above_hull_meV_per_atom": 16, "magnetic_order": "none"}, "run_times": {"this_property": ["Our DFT code, r²SCAN+rVV10 single point with Bader charges (9 atoms, 120 k-points): 37 s on 4 vCPUs (Intel Xeon)."]}}